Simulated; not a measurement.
{"formula": "TlSbO2", "space_group": "C2/c", "property": "effective masses", "method": {"name": "r²SCAN+rVV10 without spin–orbit coupling or phonons, as the bare bands' conductivity masses, averaged over each edge's carriers at 300 K", "program": "The DFT code and BoltzTraP2 26.3.1", "known_error": "In our tests against HSE06 with spin–orbit coupling, r²SCAN's mean masses were 8% off for the electrons of 12 semiconductors and 13% off for the holes of nine, which were mostly too light."}, "notes": ["A carrier's mass is the harmonic mean over directions.", "The distance to the next band is the least at one k-point, among the states within 0.1 eV of the edge.", "Spin–orbit coupling on its heavy atoms can change the masses markedly.", "Coordinates of k are in the reciprocal axes of the conventional cell.", "The remaining notes are on the crystal's structure and ground state.", "The gap in r²SCAN+rVV10 is typically 20 to 30% too narrow, by our tests."], "structure": {"cell": {"a": 7.326, "b": 10.269, "c": 5.414, "beta": 128.6}, "sites": [["Tl", "4e", 0, 0.1462, 0.25], ["Sb", "4e", 0, 0.5888, 0.25], ["O", "8f", 0.2154, 0.4796, 0.2247]], "relaxed_in": "r²SCAN+rVV10", "starting_structure": "a calculated one from the Open Quantum Materials Database"}, "values": {"electron_mass_mₑ": 0.37, "electron_masses_by_direction_mₑ": {"at 9° from the normal to the bc plane": 0.26, "at 9° from c": 0.47, "along b": 0.5}, "electron_mass_within_layers_mₑ": 0.33, "electron_density_of_states_mass_mₑ": 0.38, "effective_density_of_conduction_states_at_300_K_per_cm3": 6e+18, "conduction_bottom_at": "zone-boundary point k = (0, 1, 0)", "distance_to_the_next_conduction_band_eV": 0.34, "hole_mass_mₑ": 1.1, "hole_masses_by_direction_mₑ": {"at 2° from the normal to the ab plane": 0.77, "along b": 0.81, "at 2° from a": 4.4}, "hole_mass_within_layers_mₑ": 1.3, "hole_density_of_states_mass_mₑ": 2.0, "effective_density_of_valence_states_at_300_K_per_cm3": 7e+19, "valence_top_at": "near k = (0.19, 0, −0.08)", "distance_to_the_next_valence_band_eV": 1.19}, "ground_state": {"method": "r²SCAN+rVV10", "program": "dft", "energy_above_hull_meV_per_atom": 10, "magnetic_order": "none"}, "notes_on_the_results": {"notes": ["The valence band comes within 0.02 eV of its top at Γ too.", "The remaining notes are on the crystal's structure and ground state.", "The crystal lies 10 meV per atom above another structure of this formula, one from our own calculations in space group Pbcm."]}, "run_times": {"this_property": ["r²SCAN+rVV10 single point with band energies, 2 runs (8 atoms, 60 k-points): 12 s (bands at 1 k-point) and 17 s (bands at 103 k-points) on 4 vCPUs (Intel Xeon).", "r²SCAN+rVV10 single point with band energies, 4 runs (8 atoms, 60 k-points): from 4 s (bands at 262 k-points) to 20 s (bands at 320 k-points) on 16 vCPUs, summing to 39 s.", "BoltzTraP2, band interpolation and Boltzmann transport (8 atoms, 3 bands, 614 irreducible k-points): 7 s on 4 vCPUs (AMD EPYC).", "Together these used 13 vCPU-minutes."]}}